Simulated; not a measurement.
{"material": "amorphous SiO₂/largely crystalline HfO₂ with an oxide layer of 50% Sn and 50% W, at 10.9×10¹⁴ cations/cm²", "family": "thinner and thicker dipole layers between amorphous silica and largely crystalline hafnia", "design": {"dopant": "W", "codopant": "Sn", "share": 50, "cations": 12}, "added_cations_1e14_per_cm2": {"Sn": 5.44, "W": 5.44}, "method": "Learned potentials made this structure. NEP89 quenched the two films, and PET-MAD relaxed them, and then, with every mass set to 25 u, melted the middle of the stack at 5000 K, held it at 3200 K for 4.5 ps, cooled it to 1400 K in 9 ps and then to 100 K, and relaxed it. r²SCAN at 500 eV (PAW, Γ point, dipole correction) then relaxed it for up to 12 steps, towards 0.12 eV/Å. Atoms tagged 0 stayed where the potentials put them, and those tagged 2 moved as one body. The undoped stacks' and crystalline oxides' values were calculated beforehand in the DFT code, with the same PAW files. A threshold shift is the vacuum step of a blank, which is the same stack with a layer of HfO₂, less this stack's. The blank's layer has as many cations as this one. What HSE06 adds to the blank is taken from a blank with eight. No cell was tested for whether bonds still join the silica to the hafnia.", "check_against_measurements": "At this dose the method failed its check. With La, Al and Y, mean shifts from the blank were 0.37 V off, where predicting no shift gives 0.29, though the three came out in the measured order. From the stack with no layer, which wasn't the check's zero, they were 0.20 V off. The measured values were interpolated or scaled from other doses, and the other elements and quantities are unchecked at this one. No measured shift was compared for Sn. No measured shift was compared for W.", "limits": "There is no silicon channel, gate metal or fixed charge, and the layer was put at the interface by hand. The potentials have no explicit long-range electrostatics. PET-MAD's energies favour large dipoles more than r²SCAN's do, so it probably exaggerates differences between layers. The slab's free faces can set its gap. The melt's height is fixed by an assumed volume for each oxide, which the added thickness mostly repeats.", "note": "This is one small glass. Its step scatters from glass to glass by 0.6 to 1.2 V, depending on the layer, so only the mean of many is a prediction. A state's shares are as the DFT code divides it among the atoms, and another division would give other shares.", "zero_of_the_shifts": "The blank only adds HfO₂ to HfO₂, which should shift nothing, yet its vacuum step lies 0.41 ± 0.05 V from that of the stack with no layer, for an unknown cause. So the zero of these shifts is unsure by about that much, and those from the blank were mostly more negative than the measured ones.", "threshold_shift_of_all_cells_V": {"mean": -0.424, "standard_error": 0.084, "cells": 115, "mean_from_the_stack_with_no_layer": -0.031}, "r2SCAN": {"vacuum_step_hafnia_less_silica_eV": -0.869, "slab_gap_eV": 2.211, "highest_filled_state_shares": {"O": 0.94, "Si": 0.0, "Hf": 0.05, "Sn": 0.0, "W": 0.0}, "lowest_empty_state_shares": {"O": 0.47, "Si": 0.02, "Hf": 0.0, "Sn": 0.24, "W": 0.27}, "threshold_shift_V": -1.002, "largest_force_left_eV_per_angstrom": 0.098, "dopants": {"Sn": {"effective_coordination_number": 5.43, "oxygen_bond_angstrom": 2.047, "share_of_its_oxygens_on_Si": 0.3, "share_of_its_oxygens_on_Hf": 0.4}, "W": {"effective_coordination_number": 4.37, "oxygen_bond_angstrom": 1.826, "share_of_its_oxygens_on_Si": 0.14, "share_of_its_oxygens_on_Hf": 0.43}}, "Si_O_Si_bridges": 42, "oxygens_on_one_Si": 12, "O_O_bonds": 0}, "structure_from_the_learned_potentials": {"cell_angstrom": [10.5, 10.5, 32.0], "elements": "O Si Si O Si Si O O O O O O O O Si Si O Si O O Si O Si O O O O O O O O O Si Si Si Si O Si O O O O O O O O O Si Si Si O O Si O Si Si Si O O Si O Si O O O O O O O O Si O O O O Hf O Hf Hf O O Hf O O Hf O O O O O O O O O Hf O O O O Hf Hf O Hf Hf Hf O O Hf O Hf O O Hf Hf Hf O Hf O Hf Hf O Hf O O O O O O O O O O O O Hf O O Hf O O Hf Hf O O O O O O Sn O O O O O O Sn O O O O O O Sn Sn O W O W O O O W O W O O O W Sn O O Sn O O W O", "tags": "001111010100100111101010100001111000001110011111100001000101111000001001212112212111211222221112121212211222212222211212111111122121111222211212111111111111111111111111111111111111111111", "positions_angstrom": [[3.792, 8.636, 7.871], [7.759, 6.128, 6.138], [8.623, 1.03, 8.904], [7.26, 8.548, 14.783], [10.286, 8.85, 8.985], [1.681, 10.12, 11.184], [2.529, 9.743, 5.942], [3.882, 5.053, 9.991], [0.84, 8.974, 7.745], [9.649, 7.376, 9.187], [9.82, 1.981, 8.274], [0.315, 0.647, 6.254], [0.667, 9.172, 10.326], [5.934, 2.507, 5.848], [5.158, 8.145, 8.612], [6.238, 0.507, 12.416], [7.621, 3.967, 12.122], [3.091, 1.322, 9.263], [4.764, 2.755, 10.967], [5.305, 6.587, 8.23], [4.262, 3.158, 17.668], [7.894, 6.068, 7.749], [4.184, 5.373, 13.192], [7.062, 10.428, 5.802], [6.816, 3.128, 9.71], [6.581, 5.103, 5.69], [7.075, 1.338, 8.0], [5.059, 8.904, 5.564], [7.426, 7.683, 5.729], [5.272, 8.148, 10.224], [5.09, 9.771, 18.576], [6.016, 0.655, 10.799], [7.397, 4.377, 10.575], [0.003, 4.905, 6.277], [1.467, 10.311, 7.027], [2.9, 5.617, 6.071], [6.392, 8.9, 7.87], [5.436, 4.038, 6.155], [3.171, 4.399, 12.303], [4.728, 6.622, 12.287], [8.622, 1.329, 10.475], [0.161, 3.307, 6.124], [8.515, 2.015, 5.951], [6.426, 5.679, 10.528], [9.466, 1.973, 13.535], [0.816, 0.9, 11.637], [2.548, 2.75, 9.919], [6.71, 3.489, 13.373], [5.665, 1.938, 9.83], [7.073, 1.446, 6.381], [10.377, 5.223, 7.876], [4.625, 1.343, 8.579], [3.629, 8.592, 6.235], [8.799, 4.899, 9.956], [6.535, 8.962, 6.231], [9.963, 1.967, 6.654], [4.356, 5.309, 8.495], [9.967, 6.527, 17.178], [9.2, 5.596, 5.556], [3.491, 3.733, 10.844], [2.991, 0.139, 10.394], [5.872, 7.023, 11.244], [9.092, 9.957, 8.733], [1.372, 5.433, 5.603], [4.016, 4.548, 5.484], [2.956, 5.472, 7.696], [5.168, 4.098, 7.77], [2.117, 0.875, 8.1], [7.612, 3.638, 14.744], [3.246, 7.139, 5.663], [9.157, 5.873, 8.729], [5.291, 10.049, 13.3], [4.178, 7.355, 26.516], [2.153, 9.632, 21.01], [0.681, 10.169, 26.471], [5.856, 10.275, 22.343], [0.429, 8.845, 22.915], [0.68, 3.55, 24.981], [4.181, 8.801, 24.994], [7.593, 6.628, 19.317], [5.932, 4.964, 24.5], [2.927, 5.666, 19.529], [2.429, 4.103, 21.125], [4.871, 8.062, 16.502], [4.18, 3.549, 24.983], [3.561, 3.591, 19.082], [7.486, 1.064, 22.293], [5.932, 10.214, 24.51], [0.679, 4.915, 26.456], [7.678, 10.169, 26.471], [7.682, 4.916, 26.456], [2.43, 4.963, 24.5], [7.648, 3.795, 22.73], [1.949, 6.648, 21.355], [2.908, 5.489, 22.579], [7.678, 2.111, 26.512], [9.277, 4.069, 20.587], [7.678, 7.356, 26.515], [7.763, 9.102, 22.875], [5.929, 6.211, 26.086], [9.796, 5.788, 18.984], [4.178, 2.109, 26.514], [0.68, 8.803, 24.996], [9.261, 5.075, 22.372], [7.718, 2.538, 20.888], [2.431, 2.435, 24.699], [9.43, 7.688, 24.705], [7.68, 8.802, 24.995], [9.429, 10.215, 24.515], [5.842, 5.268, 22.332], [5.929, 7.688, 24.703], [2.429, 10.216, 24.512], [9.429, 6.21, 26.086], [9.428, 0.968, 26.095], [2.43, 6.211, 26.086], [9.632, 1.653, 21.128], [7.819, 7.974, 21.075], [0.68, 2.111, 26.511], [9.429, 0.064, 22.428], [5.929, 0.964, 26.093], [0.757, 7.439, 19.169], [9.681, 0.873, 18.257], [3.644, 6.073, 14.523], [3.995, 9.327, 22.895], [10.145, 9.624, 17.652], [4.21, 1.142, 22.445], [5.66, 1.692, 20.359], [9.429, 2.436, 24.701], [4.184, 10.167, 26.468], [4.377, 3.747, 22.811], [4.181, 4.915, 26.457], [8.374, 4.448, 18.105], [9.697, 6.654, 21.079], [0.441, 4.005, 22.738], [0.714, 8.152, 21.046], [9.431, 4.963, 24.499], [5.928, 2.436, 24.7], [7.678, 3.55, 24.982], [2.43, 7.689, 24.704], [4.458, 6.479, 23.156], [0.704, 3.059, 20.583], [2.43, 0.966, 26.094], [6.576, 4.289, 20.307], [0.68, 7.355, 26.515], [7.695, 10.3, 12.6], [9.011, 6.712, 13.751], [9.834, 9.221, 13.037], [7.169, 7.708, 11.964], [5.985, 1.096, 18.244], [0.964, 4.746, 19.259], [2.312, 1.643, 21.087], [3.762, 4.059, 16.453], [7.497, 6.425, 22.324], [6.193, 9.036, 20.861], [1.078, 0.56, 14.662], [5.578, 9.633, 15.271], [2.38, 9.409, 17.77], [3.531, 9.946, 15.161], [0.583, 1.986, 18.898], [9.27, 1.774, 16.512], [6.538, 0.364, 16.432], [1.198, 8.304, 15.284], [4.011, 2.753, 20.985], [0.756, 8.011, 17.253], [2.188, 9.331, 12.541], [2.533, 0.172, 22.418], [6.316, 1.945, 13.176], [3.866, 8.548, 18.142], [10.465, 4.011, 15.248], [5.926, 3.294, 17.918], [2.755, 6.816, 17.425], [6.739, 5.143, 18.456], [0.885, 0.815, 22.9], [9.252, 2.849, 15.079], [7.839, 1.321, 19.061], [4.376, 5.478, 20.946], [6.431, 5.656, 16.702], [1.972, 9.641, 14.372], [4.373, 5.953, 16.374], [4.158, 1.561, 17.55], [5.451, 4.439, 13.585], [9.461, 0.573, 12.12], [9.39, 9.321, 20.772], [4.82, 5.774, 18.468], [8.303, 8.199, 13.353], [3.622, 7.74, 19.681]]}, "structure_after_r2SCAN": {"cell_angstrom": [10.5, 10.5, 32.0], "elements": "O Si Si O Si Si O O O O O O O O Si Si O Si O O Si O Si O O O O O O O O O Si Si Si Si O Si O O O O O O O O O Si Si Si O O Si O Si Si Si O O Si O Si O O O O O O O O Si O O O O Hf O Hf Hf O O Hf O O Hf O O O O O O O O O Hf O O O O Hf Hf O Hf Hf Hf O O Hf O Hf O O Hf Hf Hf O Hf O Hf Hf O Hf O O O O O O O O O O O O Hf O O Hf O O Hf Hf O O O O O O Sn O O O O O O Sn O O O O O O Sn Sn O W O W O O O W O W O O O W Sn O O Sn O O W O", "tags": "001111010100100111101010100001111000001110011111100001000101111000001001212112212111211222221112121212211222212222211212111111122121111222211212111111111111111111111111111111111111111111", "positions_angstrom": [[3.792, 8.636, 7.871], [7.759, 6.128, 6.138], [8.606, 1.011, 8.87], [6.966, 8.372, 14.697], [10.236, 8.859, 8.934], [1.602, 10.117, 11.155], [2.529, 9.743, 5.942], [3.872, 5.046, 9.98], [0.84, 8.974, 7.745], [9.628, 7.38, 9.169], [9.82, 1.981, 8.274], [0.315, 0.647, 6.254], [0.546, 9.24, 10.284], [5.934, 2.507, 5.848], [5.158, 8.145, 8.612], [6.15, 0.528, 12.504], [7.492, 4.009, 12.098], [3.086, 1.305, 9.263], [4.712, 2.769, 10.963], [5.305, 6.587, 8.23], [3.713, 2.765, 17.302], [7.894, 6.068, 7.749], [4.037, 5.354, 13.11], [7.062, 10.428, 5.802], [6.788, 3.115, 9.709], [6.581, 5.103, 5.69], [7.075, 1.338, 8.0], [5.059, 8.904, 5.564], [7.426, 7.683, 5.729], [5.227, 8.159, 10.219], [4.284, 9.599, 18.585], [5.963, 0.674, 10.874], [7.35, 4.392, 10.545], [0.003, 4.905, 6.277], [1.467, 10.311, 7.027], [2.9, 5.617, 6.071], [6.392, 8.9, 7.87], [5.436, 4.038, 6.155], [3.035, 4.388, 12.224], [4.676, 6.6, 12.255], [8.581, 1.227, 10.452], [0.161, 3.307, 6.124], [8.515, 2.015, 5.951], [6.388, 5.7, 10.468], [9.439, 2.129, 13.35], [0.762, 0.884, 11.676], [2.514, 2.739, 9.868], [6.594, 3.543, 13.36], [5.638, 1.934, 9.869], [7.073, 1.446, 6.381], [10.377, 5.223, 7.876], [4.625, 1.343, 8.579], [3.629, 8.592, 6.235], [8.771, 4.901, 9.953], [6.535, 8.962, 6.231], [9.963, 1.967, 6.654], [4.356, 5.309, 8.495], [9.454, 6.05, 16.885], [9.2, 5.596, 5.556], [3.427, 3.724, 10.797], [2.938, 0.138, 10.405], [5.817, 7.013, 11.216], [9.048, 9.945, 8.613], [1.372, 5.433, 5.603], [4.016, 4.548, 5.484], [2.956, 5.472, 7.696], [5.168, 4.098, 7.77], [2.117, 0.875, 8.1], [7.566, 3.785, 14.663], [3.246, 7.139, 5.663], [9.157, 5.873, 8.729], [5.147, 10.089, 13.342], [3.524, 6.822, 26.298], [1.537, 9.127, 20.75], [0.026, 9.636, 26.253], [5.23, 9.695, 22.146], [-0.16, 8.312, 22.702], [0.026, 3.016, 24.763], [3.526, 8.268, 24.776], [7.06, 6.208, 19.084], [5.278, 4.431, 24.282], [2.353, 5.137, 19.273], [1.786, 3.566, 20.788], [4.427, 7.795, 16.531], [3.525, 3.016, 24.766], [2.946, 3.053, 18.73], [6.803, 0.529, 22.028], [5.278, 9.681, 24.292], [0.025, 4.382, 26.238], [7.023, 9.636, 26.253], [7.028, 4.383, 26.238], [1.776, 4.43, 24.282], [7.0, 3.294, 22.514], [1.345, 6.113, 21.031], [2.18, 4.895, 22.323], [7.023, 1.578, 26.294], [8.66, 3.603, 20.369], [7.023, 6.823, 26.297], [7.114, 8.578, 22.665], [5.275, 5.678, 25.868], [9.211, 5.364, 18.712], [3.524, 1.576, 26.296], [0.026, 8.27, 24.779], [8.624, 4.595, 22.149], [7.112, 2.085, 20.717], [1.776, 1.902, 24.481], [8.776, 7.155, 24.487], [7.026, 8.269, 24.777], [8.774, 9.682, 24.297], [5.163, 4.771, 22.145], [5.275, 7.155, 24.485], [1.775, 9.682, 24.294], [8.775, 5.677, 25.868], [8.774, 0.435, 25.877], [1.775, 5.678, 25.868], [8.993, 1.275, 21.118], [7.221, 7.472, 20.858], [0.026, 1.578, 26.293], [8.781, -0.42, 22.228], [5.275, 0.431, 25.875], [-0.004, 7.093, 18.918], [8.933, 0.389, 17.788], [3.37, 6.044, 14.378], [3.34, 8.797, 22.668], [9.466, 9.16, 17.152], [3.594, 0.59, 22.116], [5.054, 1.385, 20.092], [8.774, 1.903, 24.483], [3.53, 9.634, 26.25], [3.682, 3.206, 22.579], [3.526, 4.382, 26.239], [7.806, 4.018, 17.837], [9.094, 6.169, 20.898], [-0.109, 3.64, 22.499], [0.102, 7.641, 20.84], [8.776, 4.43, 24.281], [5.274, 1.903, 24.482], [7.024, 3.017, 24.764], [1.776, 7.156, 24.486], [3.73, 5.91, 22.934], [0.027, 2.541, 20.308], [1.775, 0.433, 25.876], [6.021, 3.901, 20.053], [0.026, 6.822, 26.297], [7.616, 10.328, 12.711], [8.902, 6.697, 13.748], [9.729, 9.188, 13.048], [7.126, 7.72, 11.911], [5.388, 0.782, 18.108], [0.334, 4.267, 18.979], [1.648, 1.132, 20.857], [3.261, 3.76, 16.14], [6.836, 5.911, 22.079], [5.59, 8.515, 20.618], [0.818, 0.298, 14.652], [5.234, 9.347, 15.23], [1.718, 8.99, 17.564], [3.216, 9.496, 14.993], [-0.237, 1.377, 18.71], [8.834, 1.522, 16.135], [6.245, -0.128, 16.538], [0.807, 7.953, 15.055], [3.338, 2.238, 20.731], [0.193, 7.578, 16.98], [2.019, 9.178, 12.433], [1.898, -0.369, 22.179], [6.251, 1.979, 13.233], [3.264, 8.255, 18.025], [10.439, 3.814, 15.399], [5.37, 2.898, 17.645], [2.181, 6.426, 17.229], [6.182, 4.708, 18.265], [0.263, 0.28, 22.676], [9.126, 2.843, 14.964], [7.278, 0.908, 18.889], [3.725, 4.897, 20.721], [5.876, 5.342, 16.533], [1.608, 9.342, 14.25], [3.854, 5.663, 16.259], [3.711, 1.179, 17.027], [5.288, 4.425, 13.559], [9.394, 0.556, 12.134], [8.775, 8.848, 20.593], [4.255, 5.277, 18.295], [8.166, 8.17, 13.364], [3.062, 7.271, 19.456]]}, "run_times": ["melt and quench of 2 cells with the learned potential PET-MAD, 64 runs (186 atoms): 2,515 to 9,291 s each on 4 vCPUs (AMD EPYC, Intel Xeon).", "r²SCAN relaxation, 127 runs (186 atoms): 167 to 864 s each on 16 vCPUs (AMD EPYC, Intel Xeon).", "HSE06 single point, 4 runs (186 atoms): 613 to 890 s each on 16 vCPUs (AMD EPYC)."]}